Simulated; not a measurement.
{"formula": "SrB2O4", "space_group": "Pbcn", "property": "dielectric response", "method": {"name": "r²SCAN perturbation theory, at 0 K", "program": "dft", "known_error": "In our tests against measurements, in r²SCAN, electronic permittivities of main-group and closed-shell compounds were typically 4% too high (65 crystals), and static ones under 20 were 4% off (85, mostly measured at room temperature)."}, "notes": ["The indices and the reflectance, at normal incidence, hold well below the gap and above the vibrations, and the polarisability is by Clausius and Mossotti's relation. A single permittivity is a mean over directions, and the single index and the reflectance follow from the mean electronic permittivity. The principal indices are listed lowest first, and the birefringence is their spread.", "Tensors have x along a and y in the plane of a and b, and a Born tensor is that of the atom at its site's listed position, with a row for each direction of the field. An element's sites are numbered in the structure's order.", "The listed frequencies are harmonic, at Γ and transverse, with each degenerate set given once. Stability away from Γ wasn't calculated.", "The remaining notes are on the crystal's structure and ground state.", "A real form can lie above another if it is made at high pressure or temperature. DFT can also misrank two forms, as r²SCAN puts rutile above anatase, and hcp Co above bcc.", "The gap in r²SCAN is typically 20 to 30% too narrow, by our tests."], "structure": {"cell": {"a": 12.033, "b": 4.343, "c": 6.583}, "sites": [["Sr", "4c", 0, 0.2382, 0.25], ["B", "8d", 0.1943, 0.3305, 0.6262], ["O", "8d", 0.091, 0.2364, 0.5944], ["O", "8d", 0.2112, 0.3503, 0.1471]], "relaxed_in": "r²SCAN", "starting_structure": "a measured one from the Crystallography Open Database"}, "values": {"static_permittivity": 6.34, "electronic_permittivity": 2.64, "ionic_permittivity": 3.7, "refractive_index": 1.63, "principal_refractive_indices": [1.543, 1.654, 1.677], "birefringence": 0.134, "reflectance_below_the_gap": 0.057, "electronic_polarisability_Å3_per_formula_unit": 7.26, "static_permittivity_tensor": [[6.28, 0, 0], [0, 7.36, 0], [0, 0, 5.39]], "electronic_permittivity_tensor": [[2.81, 0, 0], [0, 2.74, 0], [0, 0, 2.38]], "born_charges_e": [{"site": "Sr", "mean": 2.48, "tensor": [[2.6, 0, 0], [0, 2.41, 0], [-0.1, 0, 2.43]]}, {"site": "B", "mean": 2.16, "tensor": [[2.83, 0.22, 0.34], [-0.24, 2.81, 0.09], [0.31, 0.1, 0.84]]}, {"site": "O1", "mean": -1.74, "tensor": [[-2.27, -0.34, -0.23], [-0.24, -1.6, 0], [-0.17, -0.02, -1.34]]}, {"site": "O2", "mean": -1.66, "tensor": [[-1.86, 0.7, 0.11], [0.73, -2.41, 0.08], [0.12, 0.07, -0.71]]}], "infrared_active_frequencies_cm-1": [52, 86, 102, 129, 156, 163, 185, 199, 221, 235, 291, 313, 313, 379, 633, 638, 669, 676, 697, 715, 724, 761, 1084, 1149, 1150, 1184, 1411, 1451, 1482], "permittivity_that_each_adds": [0.0, 0.04, 0.06, 0.24, 0.93, 0.0, 0.03, 0.62, 0.54, 0.28, 0.04, 0.02, 0.1, 0.0, 0.06, 0.0, 0.0, 0.08, 0.06, 0.0, 0.03, 0.01, 0.0, 0.31, 0.0, 0.0, 0.24, 0.01, 0.0], "other_optical_frequencies_cm-1": [73, 79, 83, 99, 102, 121, 125, 141, 146, 154, 159, 162, 164, 185, 190, 200, 201, 209, 229, 251, 256, 296, 311, 315, 373, 382, 387, 635, 636, 670, 672, 674, 676, 697, 712, 714, 716, 725, 759, 1085, 1087, 1088, 1149, 1150, 1179, 1185, 1185, 1409, 1415, 1447, 1484, 1587], "highest_polar_longitudinal_frequency_cm-1": 1586}, "measured": ["Measured: refractive index 1.65 (powder, at 589 nm, middle principal value, grain immersion)."], "ground_state": {"method": "r²SCAN", "program": "dft", "energy_above_hull_meV_per_atom": 7, "magnetic_order": "none"}, "notes_on_the_results": {"notes": ["Of the 3.70 that the ions add to the mean permittivity, 0.93 comes from the vibration at 156 cm⁻¹ (kinetic energy 47% Sr, 39% O and 14% B), 0.62 from that at 199 cm⁻¹ (53% O and 39% Sr) and 0.54 from that at 221 cm⁻¹ (73% O and 22% Sr). The lowest vibration that adds 0.1 or more is at 129 cm⁻¹ (63% O, 20% B and 18% Sr), and adds 0.24. The polar vibrations' mean frequency, weighted by what each adds and taken over inverse squares, is 202 cm⁻¹. That leaves out those under 129 cm⁻¹, which together add only 0.10.", "The lowest optical vibration's kinetic energy is 72% Sr and 26% O, and the highest one's 70% B and 30% O.", "The structure's symmetry forbids piezoelectricity.", "The remaining notes are on the crystal's structure and ground state.", "The crystal lies 7 meV per atom above another structure of this formula, one built by analogy with a form of SrB₂S₄, in space group P2_1/c."]}, "run_times": {"this_property": ["r²SCAN DFPT Γ-point phonons, permittivity and Born charges with their ground state (28 atoms, 24 k-points, 24-point k-mesh for the density and further k-points of its own for the field's response): 5 s on one H100 GPU."]}}